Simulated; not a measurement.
{"formula": "W3MnB4", "space_group": "Pmm2", "property": "relaxed structure and formation energy", "method": {"name": "r²SCAN", "program": "our DFT code", "known_error": "On magnetic metals in our tests, it missed measured formation enthalpies by 0.08 eV per atom and volumes by 2% on average. Its competing phases and elements may have used one too. Put on one zero, their energies agreed within 0.13 meV per atom in nine of ten, but about one magnetic run in fifty ended in another state."}, "notes": ["A learned potential took the relaxation's first steps, and DFT finished it. No distortion of lower symmetry was looked for, except any that an order of spins or orbitals brings, so the crystal may be unstable against one.", "The values with spin–orbit coupling rest on a further run, with no atom moved and the spins started along c. All the others leave it out. In our tests on six compounds, our DFT code and VASP differed by 0.01 eV per atom on average in the coupling's effect on the formation energy.", "The hull is built from a list of measured and predicted phases of these elements, in the same method. Most of those were relaxed by a learned potential and then loosely by DFT, which in a few left the potential's cell as it was.", "In our tests the cohesive energies of 22 transition metals missed by 0.4 eV per atom on average, and a compound carries its elements' errors in proportion.", "The states at the Fermi level are averaged over about 0.1 eV.", "A label such as W1 counts that element's sites, in the structure's order.", "The formation energy is relative to bcc W, antiferromagnetic δ-Mn (lower in r²SCAN than its usual form) and α-rhombohedral B.", "Our list of phases has no other structure of this formula, so none was compared.", "The relaxed crystal is itself among the listed phases, one from the Materials Project.", "r²SCAN can give a metal moments that are too large, or that the real one lacks, and can choose the wrong order."], "values": {"formation_energy_eV_per_atom": -0.403, "energy_above_hull_meV_per_atom": 5, "cohesive_energy_eV_per_atom": 6.89, "band_gap_eV": 0.0, "states_at_fermi_level_per_eV_per_atom": 0.3, "unenhanced_sommerfeld_coefficient_mJ_per_K2_per_mol_of_atoms": 0.71, "density_g_per_cm3": 13.55, "volume_Å3_per_atom": 9.95, "magnetic_order": "ferromagnetic", "kind_of_order_is_decided_in_this_method": true, "net_moment_μB_per_formula_unit": 2.68, "formation_energy_with_spin_orbit_eV_per_atom": -0.386, "band_gap_with_spin_orbit_eV": 0.0, "states_at_fermi_level_with_spin_orbit_per_eV_per_atom": 0.31, "dimensions_of_bonding": 3, "is_polar": true, "nearest_neighbours_Å": {"B–B": 1.84, "Mn–B": 2.22, "W–B": 2.29}, "neighbours": {"W1": "7 B (1 at 2.29, 4 at 2.30 and 2 at 2.33 Å), 4 Mn at 2.80 Å and 6 W (2 at 2.90, 2 at 3.07 and 2 at 3.14 Å)", "W2": "7 B (4 at 2.31, 2 at 2.35 and 1 at 2.50 Å), 2 Mn at 2.77 Å and 8 W (4 at 2.81, 2 at 3.07 and 2 at 3.14 Å)", "W3": "7 B (4 at 2.31, 2 at 2.38 and 1 at 2.50 Å) and 10 W at 2.81 to 3.14 Å", "Mn": "7 B (2 at 2.22, 4 at 2.26 and 1 at 2.42 Å), 6 W (2 at 2.77 and 4 at 2.80 Å) and 4 Mn (2 at 3.07 and 2 at 3.14 Å)", "B1": "2 B at 1.84 Å (113° apart), 4 Mn at 2.26 Å and 3 W (1 at 2.29 and 2 at 2.35 Å)", "B2": "2 B at 1.86 Å (111° apart) and 7 W (4 at 2.31, 2 at 2.33 and 1 at 2.50 Å)", "B3": "2 B at 1.84 Å (113° apart), 2 Mn at 2.22 Å and 5 W (4 at 2.31 and 1 at 2.50 Å)", "B4": "2 B at 1.86 Å (111° apart), 6 W (4 at 2.30 and 2 at 2.38 Å) and 1 Mn at 2.42 Å"}, "lowest_mixture_of_other_formulas": [{"formula": "WB", "space_group": "I4_1/amd", "share_of_atoms": 0.5, "formation_energy_eV_per_atom": -0.379, "structure_is_from": "the Materials Project"}, {"formula": "WMnB2", "space_group": "Amm2", "share_of_atoms": 0.5, "formation_energy_eV_per_atom": -0.439, "structure_is_from": "Alexandria"}], "energy_above_that_mixture_meV_per_atom": 5}, "structure": {"cell": {"a": 3.068, "b": 3.138, "c": 8.272}, "sites": [["W", "1a", 0, 0, 0], ["W", "1b", 0, 0.5, 0.4893], ["W", "1c", 0.5, 0, 0.7022], ["Mn", "1d", 0.5, 0.5, 0.2102], ["B", "1a", 0, 0, 0.2773], ["B", "1b", 0, 0.5, 0.7913], ["B", "1c", 0.5, 0, 0.4005], ["B", "1d", 0.5, 0.5, 0.9181]], "relaxed_in": "r²SCAN", "before_relaxation": {"source": "a calculated one from the Materials Project", "space_group": "Pmm2", "cell": {"a": 3.07, "b": 3.141, "c": 8.275}, "sites": [["W", "1a", 0, 0, 0], ["W", "1b", 0, 0.5, 0.4889], ["W", "1c", 0.5, 0, 0.7024], ["Mn", "1d", 0.5, 0.5, 0.21], ["B", "1a", 0, 0, 0.2772], ["B", "1b", 0, 0.5, 0.7913], ["B", "1c", 0.5, 0, 0.4007], ["B", "1d", 0.5, 0.5, 0.9186]]}}, "run_times": {"relaxation_and_ground_state": ["Our DFT code, r²SCAN single point, 8 runs (8 atoms): from 6 s (560 k-points, light settings) to 28 s (486 k-points, spin-polarised, light settings) on 4 vCPUs, summing to 2.5 min.", "Our DFT code, r²SCAN single point, 16 runs (spin-polarised): from 8 s (16 atoms, 240 k-points, light settings) to 51 s (32 atoms, 256 k-points) on 16 vCPUs, summing to 5.8 min.", "Our DFT code, r²SCAN relaxation, 3 runs (spin-polarised): from 9 s (8 atoms, 432 k-points, 6 steps) to 2.0 min (32 atoms, 144 k-points, 5 steps) on 16 vCPUs (AMD EPYC), summing to 2.6 min.", "Our DFT code, r²SCAN relaxation (16 atoms, 240 k-points, spin-polarised, 5 steps): 4 s on one H100 GPU.", "Our DFT code, r²SCAN single point with band energies (8 atoms, 1,024 k-points, bands at 455 k-points, spin-polarised): 24 s on 16 vCPUs (AMD EPYC).", "Our DFT code, r²SCAN single point with density of states (8 atoms, 324 k-points, 2,592-point k-mesh for the density of states, spin-polarised): 25 s on 4 vCPUs (AMD EPYC).", "Our DFT code, r²SCAN+SOC single point with density of states (8 atoms, 324 k-points, 2,592-point k-mesh for the density of states): 13 s on one H100 GPU.", "Together these used 2.5 vCPU-hours and 17 s of an H100."]}}